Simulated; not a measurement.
{"formula": "C6H18N4O4", "space_group": "P2_1/c", "property": "band gap under pressure", "method": {"name": "r²SCAN+rVV10, from cells of slightly less and more volume with the shape and atoms relaxed, at 0 K", "program": "dft", "known_error": "In our tests of r²SCAN on nine mostly stiff crystals without moments, the gap's dE/d ln V was on average 1.0 eV from the measured one and its dE/dP 7 meV per GPa, though a soft crystal's error per GPa can be many times that."}, "notes": ["Its molecules, chains or layers are only weakly bound to one another, so the modulus, and any slope per GPa, is rough.", "The remaining notes are on the crystal's structure and ground state.", "In a crystal of molecules, the gap in r²SCAN+rVV10 was typically 35 to 45% narrower than by G₀W₀ in our tests."], "caution": "Some of these results are doubtful; see the notes after them.", "values": {"gap_slope_with_pressure_meV_per_GPa": -12.2, "gap_slope_with_log_volume_eV": 0.19, "least_direct_gap_slope_with_log_volume_eV": -0.17, "hydrostatic_bulk_modulus_GPa": 15.5}, "structure": {"cell": {"a": 5.13, "b": 7.079, "c": 14.175, "beta": 100.08}, "sites": [["C", "4e", 0.0395, 0.0619, 0.0441], ["C", "4e", 0.1916, 0.5951, 0.4042], ["C", "4e", 0.452, 0.1065, 0.3597], ["H", "4e", 0.1132, 0.1981, 0.0231], ["H", "4e", 0.146, 0.6492, 0.8497], ["H", "4e", 0.1373, 0.6021, 0.1197], ["H", "4e", 0.2016, -0.0049, 0.0936], ["H", "4e", 0.2538, 0.0376, 0.8756], ["H", "4e", 0.236, 0.2036, 0.2363], ["H", "4e", 0.2846, 0.5161, 0.0257], ["H", "4e", 0.3609, 0.6528, 0.4539], ["H", "4e", 0.4176, 0.7064, 0.26], ["O", "4e", 0.1243, 0.7212, 0.3242], ["O", "4e", 0.2514, 0.0661, 0.397], ["N", "4e", 0.3031, 0.5681, 0.0936], ["N", "4e", 0.4235, 0.1877, 0.2732]], "relaxed_in": "r²SCAN+rVV10", "starting_structure": "a measured one from the Crystallography Open Database"}, "ground_state": {"method": "r²SCAN+rVV10", "program": "dft", "energy_above_hull_meV_per_atom": 73, "band_gap_eV": 5.91, "magnetic_order": "none"}, "notes_on_the_results": {"notes": ["With 2% less and more volume (steps of 0.02 in ln V), and the shape and atoms relaxed, the pressure changes by +0.33 and −0.29 GPa, which is a bulk modulus of 15.5 GPa. Each 1% of volume changes a by 0.11%, b by 0.46% and c by 0.37%, and the angles too.", "The r²SCAN+rVV10 gap changes by −6 meV when squeezed and by +2 meV when stretched, so dE/d ln V is 0.19 eV and dE/dP is −12.2 meV per GPa. The two sides differ, so that slope is rough.", "The least direct gap changes by +2 meV when squeezed and by −5 meV when stretched, so its dE/d ln V is −0.17 eV and its dE/dP is 10.9 meV per GPa. The two sides differ, so that slope is rough.", "A slope of under 1 eV in the volume is within the method's error, so even its sign is unsure.", "The remaining notes are on the crystal's structure and ground state.", "Its volume ends 8% smaller than in the measured structure from which it began. The calculation leaves out thermal and zero-point expansion."]}, "run_times": {"this_property": ["r²SCAN+rVV10 relaxation in a fixed cell, 9 runs (64 atoms, 84 k-points): from 32 s (1 step) to 2.1 min (7 steps) on 16 vCPUs, summing to 8.5 min.", "r²SCAN+rVV10 single point with band energies, 3 runs (64 atoms, 24 k-points, bands at 35 k-points): 15 to 20 s each on 16 vCPUs (Intel Xeon), summing to 51 s.", "Together these used 2.5 vCPU-hours."]}}